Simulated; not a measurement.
{"formula": "CaSn3", "space_group": "Pm-3m", "property": "plasma frequency and Fermi velocity", "method": {"name": "r²SCAN", "program": "The DFT code and BoltzTraP2 26.3.1", "known_error": "In our tests on 28 metals, its plasma frequencies missed the measured ones by 13% in the median and were mostly too high, most of all in the magnets Fe and FeSn, at 1.7 and 2.6 times the measured."}, "notes": ["BoltzTraP2 interpolated the bands from 8555 irreducible k-points. The sums over the Fermi surface are at 300 K, without spin–orbit coupling. The plasma frequency is Drude's, unscreened. All electrons are taken to have one mean free path λ, which isn't calculated. Correlations that make electrons heavier are left out.", "The remaining notes are on the crystal's structure and ground state.", "r²SCAN puts grey tin, the reference for Sn, about 0.1 eV per atom too far below white tin, the metal (against the real difference in Mehl et al., arXiv:2010.07168). So a metal's formation energy can be about 0.1 eV too high for each Sn atom, as our fit to measured intermetallics also finds, with a wide scatter. That changes its energy above the hull only where elemental Sn is a competing phase."], "caution": "The crystal's structure or ground state is in some doubt; see the notes after the results.", "structure": {"cell": {"a": 4.739}, "sites": [["Ca", "1a", 0, 0, 0], ["Sn", "3c", 0, 0.5, 0.5]], "relaxed_in": "r²SCAN", "starting_structure": "a measured one from the Crystallography Open Database"}, "values": {"plasma_frequency_eV": 5.04, "rms_fermi_velocity_1e5_m_per_s": 9.67, "resistivity_times_mean_free_path_1e-16_ohm_m2": 20.3}, "ground_state": {"method": "r²SCAN", "program": "dft", "energy_above_hull_meV_per_atom": 53, "magnetic_order": "none"}, "notes_on_the_results": {"notes": ["The remaining notes are on the crystal's structure and ground state.", "Learned potentials relaxed some other structures of this formula and put them higher, and DFT didn't calculate them, so one may still be lower."]}, "run_times": {"this_property": ["r²SCAN single point with band energies, 10 runs (4 atoms, 500 k-points): from 4 s (bands at 40 k-points) to 17 s (bands at 489 k-points) on 4 vCPUs (AMD EPYC), summing to 1.9 min.", "r²SCAN single point with band energies, 5 runs (4 atoms, 500 k-points): from 11 s (bands at 1,120 k-points) to 24 s (bands at 3,080 k-points) on 16 vCPUs (AMD EPYC), summing to 1.7 min.", "BoltzTraP2, band interpolation and Boltzmann transport, 6 runs (4 atoms, 3 bands): from 7 s (40 irreducible k-points) to 2.7 min (3,080 irreducible k-points) on 4 vCPUs (AMD EPYC), summing to 3.6 min.", "BoltzTraP2, band interpolation and Boltzmann transport (4 atoms, 3 bands, 8,555 irreducible k-points): 13 min on 32 vCPUs (AMD EPYC).", "Together these used 8.0 vCPU-hours."]}}